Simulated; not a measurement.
{"formula": "CsFeS2", "space_group": "Immm", "property": "infrared spectrum", "method": {"name": "r²SCAN+rVV10, from the harmonic vibrations at Γ and the Born charges, with those charges from Berry phases, and with the electronic permittivity in HSE06", "program": "dft", "known_error": "In our tests of r²SCAN on 200 measured infrared and Raman lines of 41 crystals, half of the frequencies were within 1.6% and nine in ten within 7%, soft ones worst, but no intensity was compared with a measurement; none of those tests was on a magnet."}, "notes": ["In our tests HSE06's electronic permittivity was 5% below the measured one in MnO, and 7 to 25% below PBEsol+U's in four oxides.", "Only a few kinds of bond are examined in naming a mode's motion, so it may also stretch others.", "The lines are at their harmonic, transverse frequencies. Stability away from Γ wasn't calculated. Intensities are areas, averaged over directions and for a mole of the formula as it's written. A relative one has the largest as 100, and is null where symmetry forbids the line. Brackets give the direction of the field that is absorbed. Only the main shares of the kinetic energy are given.", "The remaining notes are on the crystal's structure and ground state.", "Without a U, the gap in r²SCAN+rVV10 of a compound with moments on an open d shell can be several times too narrow.", "r²SCAN+rVV10 can choose the wrong magnetic order, or give one to a crystal that really has none."], "structure": {"cell": {"a": 5.436, "b": 7.103, "c": 11.737}, "sites": [["Cs", "4i", 0, 0, 0.3305], ["Fe", "4e", 0.2486, 0, 0], ["S", "4g", 0, 0.2485, 0], ["S", "4j", 0.5, 0, 0.1504]], "relaxed_in": "r²SCAN+rVV10", "starting_structure": "a measured one from the Crystallography Open Database"}, "values": {"infrared_active_lines": 9, "strongest_line_cm-1": 314, "its_intensity_km_per_mol": 358, "total_intensity_km_per_mol": 667, "highest_polar_longitudinal_frequency_cm-1": 401, "lines": [{"frequency_cm-1": 23, "symmetry": "B3g", "relative_intensity": null, "raman_active": true, "kinetic_energy": "Cs 54%, S 46%"}, {"frequency_cm-1": 52, "symmetry": "B2g", "relative_intensity": null, "raman_active": true, "kinetic_energy": "Cs 99%"}, {"frequency_cm-1": 66, "symmetry": "Ag", "relative_intensity": null, "raman_active": true, "kinetic_energy": "Cs 100%"}, {"frequency_cm-1": 67, "symmetry": "B1u (∥ c)", "relative_intensity": 8, "raman_active": false, "kinetic_energy": "Cs 47%, S 33%, Fe 20%"}, {"frequency_cm-1": 76, "symmetry": "B3u (∥ a)", "relative_intensity": 6, "raman_active": false, "kinetic_energy": "Cs 47%, Fe 27%, S 25%"}, {"frequency_cm-1": 76, "symmetry": "B2u (∥ b)", "relative_intensity": 9, "raman_active": false, "kinetic_energy": "Cs 45%, Fe 30%, S 24%"}, {"frequency_cm-1": 82, "symmetry": "B3g", "relative_intensity": null, "raman_active": true, "kinetic_energy": "S 57%, Cs 43%"}, {"frequency_cm-1": 125, "symmetry": "B1g", "relative_intensity": null, "raman_active": true, "kinetic_energy": "Fe 61%, S 39%"}, {"frequency_cm-1": 138, "symmetry": "B2g", "relative_intensity": null, "raman_active": true, "kinetic_energy": "Fe 65%, S 34%"}, {"frequency_cm-1": 149, "symmetry": "B1u (∥ c)", "relative_intensity": 0, "raman_active": false, "kinetic_energy": "S 83%, Fe 17%"}, {"frequency_cm-1": 166, "symmetry": "B2u (∥ b)", "relative_intensity": 0, "raman_active": false, "kinetic_energy": "S 92%"}, {"frequency_cm-1": 168, "symmetry": "B3g", "relative_intensity": null, "raman_active": true, "kinetic_energy": "S 97%"}, {"frequency_cm-1": 239, "symmetry": "Ag", "relative_intensity": null, "raman_active": true, "kinetic_energy": "Fe 56%, S 44%"}, {"frequency_cm-1": 288, "symmetry": "B3u (∥ a)", "relative_intensity": 0, "raman_active": false, "kinetic_energy": "S 100%"}, {"frequency_cm-1": 299, "symmetry": "B1g", "relative_intensity": null, "raman_active": true, "kinetic_energy": "S 61%, Fe 39%", "motion": "stretches Fe–S"}, {"frequency_cm-1": 303, "symmetry": "B2g", "relative_intensity": null, "raman_active": true, "kinetic_energy": "S 65%, Fe 34%", "motion": "stretches Fe–S"}, {"frequency_cm-1": 314, "symmetry": "B3u (∥ a)", "relative_intensity": 100, "raman_active": false, "kinetic_energy": "Fe 50%, S 50%", "motion": "stretches Fe–S"}, {"frequency_cm-1": 364, "symmetry": "Ag", "relative_intensity": null, "raman_active": true, "kinetic_energy": "S 100%", "motion": "stretches Fe–S"}, {"frequency_cm-1": 383, "symmetry": "B1u (∥ c)", "relative_intensity": 30, "raman_active": false, "kinetic_energy": "S 59%, Fe 41%", "motion": "stretches Fe–S"}, {"frequency_cm-1": 384, "symmetry": "B2u (∥ b)", "relative_intensity": 32, "raman_active": false, "kinetic_energy": "S 58%, Fe 42%", "motion": "stretches Fe–S"}, {"frequency_cm-1": 392, "symmetry": "Ag", "relative_intensity": null, "raman_active": true, "kinetic_energy": "S 56%, Fe 44%", "motion": "stretches Fe–S"}]}, "ground_state": {"method": "r²SCAN+rVV10", "program": "dft", "energy_above_hull_meV_per_atom": 0, "magnetic_order": "antiferromagnetic"}, "notes_on_the_results": {"notes": ["By symmetry, the optical modes are 4Ag + 2B1g + 3B2g + 3B3g, seen in Raman spectra alone; and 3B1u + 3B2u + 3B3u, seen in infrared spectra alone.", "The Born charges, as means over directions and each element's atoms, are 1.41 for Cs, 1.51 for Fe and −1.46 for S. A line's dipole needn't follow from the mean Born charges, since their principal values run from 0.91 to 2.65 for Fe and from −2.04 to −0.47 for S."]}, "run_times": {"this_property": ["r²SCAN+rVV10 finite-difference Γ-point phonons with their ground state (8 atoms, 72 k-points, spin-polarised): 2.3 min on 16 vCPUs (Intel Xeon).", "r²SCAN+rVV10 single point with Berry-phase polarisation, 13 runs (8 atoms, 6×6×6 k-mesh, spin-polarised): 11 to 32 s each on 16 vCPUs, summing to 5.0 min.", "HSE06 single point (8 atoms, 24 k-points, spin-polarised): 31 s on 16 vCPUs (Intel Xeon).", "HSE06 DFPT permittivity and Born charges with their ground state (8 atoms, 24 k-points, further k-points of its own for the field's response, spin-polarised): 5.0 min on 32 vCPUs (Intel Xeon).", "Together these used 4.8 vCPU-hours."]}}